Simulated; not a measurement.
{"formula": "VNi5Ir6", "space_group": "Immm", "property": "plasma frequency and Fermi velocity", "method": {"name": "r²SCAN", "program": "The DFT code and BoltzTraP2 26.3.1", "known_error": "In our tests on 28 metals, its plasma frequencies missed the measured ones by 13% in the median and were mostly too high, most of all in the magnets Fe and FeSn, at 1.7 and 2.6 times the measured."}, "notes": ["BoltzTraP2 interpolated the bands from 4246 irreducible k-points. The sums over the Fermi surface are at 300 K, without spin–orbit coupling. The plasma frequency is Drude's, unscreened. All electrons are taken to have one mean free path λ, which isn't calculated. Correlations that make electrons heavier are left out.", "These are the figures of the magnetic order that is given, and can change much with that order."], "caution": "The crystal's structure or ground state is in some doubt; see the notes after the results.", "values": {"plasma_frequency_eV": 4.14, "rms_fermi_velocity_1e5_m_per_s": 2.99, "resistivity_times_mean_free_path_1e-16_ohm_m2": 9.48, "lowest_plasma_frequency_eV": 3.9, "highest_plasma_frequency_eV": 4.52, "resistivity_times_mean_free_path_along_best_axis_1e-16_ohm_m2": 8.09, "resistivity_times_mean_free_path_along_worst_axis_1e-16_ohm_m2": 10.6, "spin_polarisation_of_current_percent": -5}, "structure": {"cell": {"a": 3.778, "b": 7.08, "c": 11.322}, "sites": [["V", "2a", 0, 0, 0], ["Ni", "2d", 0.5, 0, 0.5], ["Ni", "4i", 0, 0, 0.3345], ["Ni", "4j", 0.5, 0, 0.1615], ["Ir", "4h", 0, 0.2487, 0.5], ["Ir", "8l", 0, 0.2492, 0.1675]], "relaxed_in": "r²SCAN", "starting_structure": "a calculated one from the Alexandria database"}, "ground_state": {"method": "r²SCAN", "program": "dft", "energy_above_hull_meV_per_atom": 83, "magnetic_order": "ferrimagnetic"}, "notes_on_the_results": {"notes": ["The plasma frequency is 4.52 eV along a, 3.96 along c and 3.90 along b, with a root mean square of 4.14.", "The resistivity times λ is 8.09 × 10⁻¹⁶ Ω m² along a, 10.2 along b and 10.6 along c, with a harmonic mean of 9.48.", "The mean plasma frequency is 2.85 eV for the majority spin and 3.00 eV for the minority spin, which add in squares. In these sums the two spins have 0.41 and 0.52 states per eV and atom, with root-mean-square velocities of 3.11 and 2.89 × 10⁵ m/s. With one relaxation time, the current's spin polarisation is 5%, in favour of the minority spin.", "The remaining notes are on the crystal's structure and ground state.", "DFT often gives a metal weak moments that the real one lacks, so this one's may not be real."]}, "run_times": {"this_property": ["r²SCAN single point with band energies, 23 runs (12 atoms, 768 k-points, spin-polarised): from 25 s (bands at 386 k-points) to 2.0 min (bands at 320 k-points) on 16 vCPUs, summing to 23 min.", "BoltzTraP2, band interpolation and Boltzmann transport, 4 runs (12 atoms): from 7 s (26 bands, 98 irreducible k-points) to 20 s (27 bands, 1,513 irreducible k-points) on 4 vCPUs (AMD EPYC), summing to 44 s.", "BoltzTraP2, band interpolation and Boltzmann transport (12 atoms, 27 bands, 4,246 irreducible k-points): 63 s on 32 vCPUs (AMD EPYC).", "Together these used 6.8 vCPU-hours."]}}